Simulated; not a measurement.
{"formula": "NdTe", "space_group": "Fm-3m", "property": "plasma frequency and Fermi velocity", "method": {"name": "r²SCAN+rVV10", "program": "Our DFT code and BoltzTraP2 26.3.1", "known_error": "In our tests on 28 metals, its plasma frequencies missed the measured ones by 13% in the median and were mostly too high, most of all in the magnets Fe and FeSn, at 1.7 and 2.6 times the measured."}, "notes": ["BoltzTraP2 interpolated the bands from 120 irreducible k-points. The sums over the Fermi surface are at 300 K, without spin–orbit coupling. The plasma frequency is Drude's, unscreened. All electrons are taken to have one mean free path λ, which isn't calculated. Correlations that make electrons heavier are left out.", "The remaining notes are on the crystal's structure and ground state.", "Only estimates put some other structures of this formula higher, so one may still be lower. They rest partly on a stored DFT result in VASP's r²SCAN+rVV10, shifted by a fit to the scale of our DFT code's r²SCAN+rVV10, and partly on a structure that a learned potential relaxed, and DFT didn't.", "Nd is calculated as trivalent, with its 4f electrons held in the core, so their moment and levels are left out. Its PAW file is pslibrary's, regenerated with an added f projector that was set by agreement with VASP.", "The ground state's values with spin–orbit coupling are our DFT code's without it, plus the changes that VASP finds in r²SCAN, since our DFT code can't add it with our PAW files that hold 4f electrons in the core."], "structure": {"cell": {"a": 6.328}, "sites": [["Nd", "4a", 0, 0, 0], ["Te", "4b", 0.5, 0.5, 0.5]], "relaxed_in": "r²SCAN+rVV10", "starting_structure": "a measured one from the Crystallography Open Database"}, "values": {"plasma_frequency_eV": 5.87, "rms_fermi_velocity_1e5_m_per_s": 8.66, "resistivity_times_mean_free_path_1e-16_ohm_m2": 12.8}, "ground_state": {"method": "r²SCAN+rVV10", "program": "our DFT code", "energy_above_hull_meV_per_atom": 0, "magnetic_order_without_4f_moments": "none"}, "run_times": {"this_property": ["Our DFT code, r²SCAN+rVV10 single point with band energies, 3 runs (2 atoms, 9×9×9 k-mesh): from 5 s (bands at 56 k-points) to 6 s (bands at 320 k-points) on 4 vCPUs (AMD EPYC), summing to 17 s.", "BoltzTraP2, band interpolation and Boltzmann transport, 2 runs (2 atoms, 5 bands): 8 s (56 irreducible k-points) and 9 s (120 irreducible k-points) on 4 vCPUs (AMD EPYC).", "Together these used 2.3 vCPU-minutes."]}}